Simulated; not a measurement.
{"formula": "Tl2MnAs2S5", "space_group": "Cmce", "property": "magnetic ordering temperature, exchange couplings and magnons", "method": {"name": "r²SCAN fit to collinear orders' energies, with a classical Monte Carlo", "program": "The DFT code and UppASD 6.0.2", "known_error": "On insulators in our tests, it came within a quarter of the measured ordering temperature for 8 of 17, and was mostly too high."}, "notes": ["The couplings are from the energies of collinear orders, with the relaxed crystal held. 10 runs were made, in cells of up to 80 atoms. The k-meshes have 6 to 12 points.", "The Curie–Weiss temperature is much rougher than an ordering temperature, and can have the wrong sign where couplings compete.", "With the same couplings, quantum spins S would have mean-field and Curie–Weiss temperatures (S + 1)/S times as large as these classical ones.", "For Cr, Mn, Fe and Ni, r²SCAN's couplings are about 1.2 to 2.2 times too strong (judging by Alaei et al., arXiv:2504.15764). Classical spins order too low, which partly hides that in the temperature.", "The values leave out spin–orbit coupling.", "The remaining notes are on the crystal's structure and ground state.", "r²SCAN can choose the wrong magnetic order, or give one to a crystal that really has none."], "caution": "Some of these results are doubtful; see the notes after them.", "structure": {"cell": {"a": 15.489, "b": 7.672, "c": 16.892}, "sites": [["Tl", "8d", 0.1474, 0, 0], ["Tl", "8f", 0, 0.0931, 0.1785], ["Mn", "8e", 0.25, 0.1503, 0.25], ["As", "16g", 0.1158, 0.0288, 0.6071], ["S", "8f", 0, 0.1598, 0.3807], ["S", "16g", 0.1354, 0.1039, 0.7355], ["S", "16g", 0.2195, 0.171, 0.3984]], "relaxed_in": "r²SCAN", "starting_structure": "a measured one from the Crystallography Open Database"}, "values": {"neel_temperature_K": null}, "ground_state": {"method": "r²SCAN", "program": "dft", "energy_above_hull_meV_per_atom": 6, "magnetic_order": "antiferromagnetic"}, "notes_on_the_results": {"notes": ["The fit is too poor for any of the figures below to be given as a value. Such a misfit comes from couplings of more than two spins, from orbitals that are filled differently in different orders, or from longer couplings than could be fitted.", "They are fitted to E = −Σ J e·e over pairs of unit vectors, so a positive J favours parallel spins. There are 4 couplings, out to 8.6 Å, which take in those of longer bonds. Of the couplings, 1 is too small to tell from none, and taken as none. The fit misses the energies by 0.97 meV per spin, where those energies span 8.6 meV per spin. The spins are Mn 5.0 μB, by the orders' net moments.", "The chief couplings in meV, each with the first atom's number of such neighbours and how their spins lie: Mn–Mn −2.39 (2 at 3.84 Å, opposed), −1.07 (2 at 7.74 Å, opposed), −1.05 (2 at 8.58 Å, opposed).", "All of one atom's couplings add up to: Mn +9.02 meV. In such a sum each counts as positive where it favours this order. In the model, parallel spins lie 9.0 meV per spin above this order, with the structure held.", "In the model this order is stable against every small turn, so no spiral, canting or other order lies lower.", "In a classical Monte Carlo (UppASD) it orders at 24 K, against 35 K in mean field. The Curie–Weiss temperature is −35 K for these classical spins.", "Magnons, by UppASD's linear spin-wave theory without anisotropy: their band is 3.6 meV wide, and long waves travel at 2.2 km/s in the fastest direction and 1.5 in the slowest.", "The remaining notes are on the crystal's structure and ground state.", "Without a U, the gap in r²SCAN of a compound with moments on an open d shell can be several times too narrow."]}, "run_times": {"this_property": ["r²SCAN single point, 10 runs (spin-polarised): from 15 s (40 atoms, 12 k-points) to 44 s (80 atoms, 6 k-points) on 16 vCPUs (AMD EPYC), summing to 4.5 min.", "UppASD, classical Heisenberg Monte Carlo temperature scan with the model's ground state and spin waves (4 spins and 12 couplings per cell, supercells of some thousands of spins): 29 s on 16 vCPUs (AMD EPYC).", "Together these used 79 vCPU-minutes."]}}